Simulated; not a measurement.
{"formula": "In8Ga5Sn", "space_group": "I-4", "property": "Bader charges", "method": {"name": "r²SCAN, with Bader's analysis of the density", "program": "our DFT code", "known_error": "In our tests on over 100 crystals, our DFT code's and VASP's mean charges of an element differed by 0.01 e in the median, and by about 0.3 e at most, in perchlorates, where our DFT code's match a calculation with all the electrons."}, "notes": ["A Bader charge is not an oxidation state: in a salt it's usually smaller, and in an alloy it also counts how the atoms share the space.", "Our own script averages the atoms' charges, and gives any maximum of the density on a bond between two like atoms of a non-metal or metalloid to those atoms.", "Electrons between the atoms, as in an electride, count as an atom's unless the density has a maximum there.", "The values leave out spin–orbit coupling.", "The remaining notes are on the crystal's structure and ground state.", "r²SCAN puts grey tin, the reference for Sn, about 0.1 eV per atom too far below white tin, the metal (against the real difference in Mehl et al., arXiv:2010.07168). So a metal's formation energy can be about 0.1 eV too high for each Sn atom, as our fit to measured intermetallics also finds, with a wide scatter. That changes its energy above the hull only where elemental Sn is a competing phase."], "structure": {"cell": {"a": 8.776, "c": 8.821}, "sites": [["In", "8g", 0.0776, 0.325, 0.9412], ["In", "8g", 0.0838, 0.1606, 0.2946], ["Ga", "2a", 0, 0, 0], ["Ga", "8g", 0.1324, 0.2478, 0.6158], ["Sn", "2c", 0, 0.5, 0.25]], "relaxed_in": "r²SCAN", "starting_structure": "a calculated one from the Alexandria database"}, "values": {"mean_charges_e": {"In": 0.14, "Ga": -0.2, "Sn": -0.16}, "mean_basin_volumes_Å3": {"In": 24.9, "Ga": 22.4, "Sn": 28.6}}, "ground_state": {"method": "r²SCAN", "program": "our DFT code", "energy_above_hull_meV_per_atom": 109, "magnetic_order": "none"}, "run_times": {"this_property": ["Our DFT code, r²SCAN single point with Bader charges (14 atoms, 256 k-points): 25 s on 16 vCPUs (Intel Xeon)."]}}